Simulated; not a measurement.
{"material": "amorphous Si₆₅Sr₃₅ oxynitride with 59% N", "family": "silicate glasses and oxynitrides", "design": {"base": "Si", "second": "Sr", "second_percent": 35, "third": null, "third_percent": 0, "fourth": null, "fourth_percent": 0, "nitrogen": 59}, "nominal_atomic_percent": {"N": 33.06, "O": 22.97, "Si": 28.58, "Sr": 15.39}, "method": "One cell of this glass, which learned potentials quenched from the melt and DFT then relaxed. One cell's values scatter about the glass's. Springs kept the hot anions from pairing. So fast a quench leaves more disorder than a real glass has, and the composition may really crystallise or unmix. VASP then calculated the cells in r²SCAN+rVV10 at one k-point, without spin. A cell counts as relaxed if no force is over 0.15 eV/Å. A learned potential proposes how the ions follow a strain or a field, and directions in which it slides are pinned. That can leave one cell's modulus a fifth too high. The moduli are Voigt's averages, an upper bound. Neighbours are counted within 1.32 times the cation's usual distance to its three nearest anions, and their means are over the cations. The mean bond length averages each kind of bond's median. The formation energy is from the elements' crystals and molecules, whose runs had their own cutoff and k-meshes, with no correction. The electrons' responses are plain r²SCAN's. The spectrum is of independent electrons on a finer mesh, with the empty bands raised by HSE06's shift. Tauc's line is fitted where α is 30,000 to 200,000 per cm, and no gap is given where it ends well below the cells' lowest transitions. The index is at 633 nm, from ε∞ in a finite field, with that spectrum's dispersion.", "check_against_measurements": {"summary": "Against measurements on dense films and bulk glasses of oxides and oxynitrides, this method's mean error, and its root-mean-square error in a change, were: density 1% low and 5% (45 cases); Young's modulus 18% low and 21% (29 cases); index 1% high and 3% (34 cases); dielectric constant κ 3% low and 37% (76 cases); Tauc gap 13% low and 23% (31 cases, and 1 with no value). Over amorphous materials of all sorts, they were 1% high and 2% for 50 bond lengths, and 1% high and 13% for 53 coordination numbers. No formation energy or thermal conductivity was compared.", "properties": {"density": {"bar": "met", "least_change_taken_as_resolved": "12%"}, "Young's modulus": {"bar": "missed, with an error in a change of 21% (23% among films), against a bar of 11% and 64% for predicting no change", "least_change_taken_as_resolved": "26%"}, "refractive index": {"bar": "missed, with an error in a change of 4.1% among films, against a bar of 3.5% and 19% for predicting no change", "least_change_taken_as_resolved": "7%"}, "dielectric constant κ": {"bar": "missed, with an error in a change of 37% (45% among films), against a bar of 15% and 90% for predicting no change", "least_change_taken_as_resolved": "45%"}, "Tauc gap": {"bar": "missed, with an error in a change of 23%, against a bar of 9% and 39% for predicting no change", "least_change_taken_as_resolved": "26%"}, "mean bond length": {"bar": "missed, with an error in a change of 2.7% among films, against a bar of 2% and 22% for predicting no change", "least_change_taken_as_resolved": "4%"}, "mean coordination number": {"bar": "missed, with an error in a change of 13% (15% among films), against a bar of 10% and 69% for predicting no change", "least_change_taken_as_resolved": "17%"}}}, "atoms_in_the_cell": {"N": 34, "O": 23, "Si": 29, "Sr": 16}, "density_g_per_cm3": 3.658, "youngs_modulus_gpa": 126.39, "mean_coordination": 5.022, "mean_bond_length_angstrom": 2.186, "formation_energy_ev_per_atom": -1.997, "static_dielectric_constant": 10.786, "refractive_index": 1.894, "tauc_gap_ev": 4.405, "bulk_modulus_gpa": 86.084, "shear_modulus_gpa": 50.343, "electronic_dielectric_constant": 3.481, "hse06_gap_between_levels_at_gamma_ev": 3.667, "failures": [], "structure_from_the_learned_potential": {"cubic_cell_side_angstrom": 11.153, "positions_angstrom": {"N": [[7.537, 6.01, 5.73], [3.565, 2.831, 3.335], [0.945, 8.505, 6.206], [8.265, 10.913, 3.827], [3.081, 6.936, 6.962], [9.602, 4.332, 5.888], [7.909, 0.931, 1.334], [6.152, 2.219, 8.245], [4.321, 1.656, 5.971], [5.422, 10.584, 8.509], [3.44, 9.859, 6.564], [7.622, 9.012, 5.658], [9.739, 7.238, 5.882], [4.849, 6.098, 4.993], [10.922, 9.964, 10.246], [3.533, 8.641, 9.101], [1.606, 9.039, 1.235], [10.231, 10.501, 1.741], [1.518, 6.55, 9.469], [10.799, 0.783, 8.317], [6.776, 4.829, 3.194], [5.809, 10.282, 2.209], [10.052, 10.314, 6.112], [8.027, 8.559, 2.131], [3.93, 3.74, 7.789], [7.676, 4.53, 8.544], [3.11, 8.159, 4.34], [6.243, 3.836, 5.985], [1.555, 0.633, 6.349], [8.165, 6.042, 0.897], [6.056, 1.514, 3.543], [10.482, 8.857, 3.789], [9.431, 5.734, 3.418], [7.673, 0.457, 6.8]], "O": [[3.494, 0.192, 4.278], [5.364, 8.241, 6.963], [5.55, 1.392, 0.094], [7.568, 0.485, 9.614], [5.383, 4.123, 10.151], [2.678, 4.114, 10.209], [10.178, 1.382, 10.968], [0.059, 4.228, 9.62], [0.904, 3.914, 6.807], [10.356, 7.886, 0.886], [0.93, 5.133, 0.759], [10.436, 1.904, 5.805], [5.507, 7.743, 3.058], [7.609, 2.829, 10.556], [10.157, 2.193, 2.228], [1.608, 0.834, 10.219], [8.237, 8.323, 10.555], [4.077, 6.102, 9.435], [5.53, 8.209, 0.513], [8.135, 7.452, 7.976], [3.375, 6.067, 2.59], [0.661, 3.795, 4.232], [5.689, 5.883, 7.549]], "Si": [[6.262, 5.132, 4.754], [6.662, 3.44, 9.349], [0.035, 0.461, 9.981], [7.115, 1.263, 11.013], [11.052, 3.502, 5.614], [4.448, 1.66, 4.112], [9.247, 5.769, 5.087], [2.928, 7.091, 8.717], [7.0, 4.999, 7.092], [1.26, 5.091, 10.315], [11.055, 0.539, 6.626], [4.499, 9.386, 7.874], [6.9, 0.3, 2.708], [9.663, 0.91, 1.352], [3.122, 0.32, 5.936], [8.718, 7.702, 0.773], [6.258, 8.711, 1.884], [0.069, 9.36, 0.651], [6.607, 0.531, 8.135], [2.554, 8.337, 5.91], [4.741, 6.777, 6.581], [8.112, 7.638, 6.386], [4.009, 4.467, 9.276], [5.116, 2.815, 6.974], [8.042, 5.723, 2.528], [10.617, 8.721, 5.453], [4.131, 7.013, 3.645], [9.231, 9.643, 2.953], [8.334, 10.523, 5.646]], "Sr": [[5.412, 9.679, 4.732], [10.775, 5.923, 7.818], [0.556, 6.835, 2.691], [9.681, 4.006, 0.325], [1.456, 10.184, 3.348], [6.584, 6.861, 9.805], [1.419, 9.771, 8.378], [3.192, 7.349, 0.528], [5.284, 3.368, 1.69], [4.294, 10.525, 10.988], [8.891, 9.691, 8.8], [2.862, 4.269, 5.301], [1.796, 2.421, 8.425], [8.366, 2.518, 4.198], [1.437, 3.05, 2.159], [9.036, 2.44, 7.859]]}}, "structure_relaxed_by_dft": {"cubic_cell_side_angstrom": 11.158, "positions_angstrom": {"N": [[7.534, 6.014, 5.758], [3.542, 2.743, 3.265], [0.93, 8.447, 6.262], [8.29, 10.919, 3.827], [3.065, 6.945, 7.016], [9.653, 4.344, 5.882], [7.887, 0.884, 1.33], [6.157, 2.215, 8.247], [4.307, 1.67, 5.963], [5.462, 10.591, 8.491], [3.429, 9.869, 6.598], [7.63, 9.029, 5.651], [9.727, 7.262, 5.91], [4.84, 6.084, 5.023], [10.927, 9.997, 10.241], [3.584, 8.668, 9.135], [1.624, 9.054, 1.205], [10.231, 10.504, 1.733], [1.559, 6.618, 9.535], [10.798, 0.816, 8.305], [6.771, 4.826, 3.208], [5.814, 10.252, 2.252], [10.066, 10.313, 6.114], [8.037, 8.537, 2.175], [3.932, 3.747, 7.808], [7.645, 4.532, 8.589], [3.111, 8.169, 4.388], [6.244, 3.842, 6.01], [1.547, 0.608, 6.337], [8.184, 6.05, 0.901], [6.068, 1.492, 3.561], [10.523, 8.861, 3.795], [9.401, 5.783, 3.452], [7.7, 0.482, 6.783]], "O": [[3.522, 0.153, 4.29], [5.348, 8.245, 6.937], [5.533, 1.325, 0.089], [7.588, 0.486, 9.606], [5.353, 4.085, 10.19], [2.652, 4.144, 10.215], [10.108, 1.389, 10.953], [0.07, 4.304, 9.499], [0.998, 3.891, 6.685], [10.362, 7.911, 0.882], [0.859, 5.11, 0.727], [10.457, 1.905, 5.77], [5.483, 7.719, 3.084], [7.566, 2.816, 10.6], [10.109, 2.203, 2.205], [1.531, 0.953, 10.282], [8.211, 8.38, 10.605], [4.1, 6.107, 9.483], [5.545, 8.174, 0.554], [8.051, 7.499, 7.995], [3.312, 6.045, 2.679], [0.644, 3.798, 4.131], [5.677, 5.901, 7.586]], "Si": [[6.268, 5.128, 4.777], [6.64, 3.424, 9.372], [11.147, 0.499, 9.973], [7.106, 1.229, 11.014], [11.078, 3.496, 5.542], [4.452, 1.621, 4.097], [9.238, 5.786, 5.122], [2.976, 7.127, 8.776], [6.984, 5.015, 7.134], [1.238, 5.128, 10.296], [11.054, 0.538, 6.62], [4.524, 9.398, 7.883], [6.911, 0.274, 2.722], [9.634, 0.903, 1.339], [3.122, 0.317, 5.946], [8.72, 7.717, 0.793], [6.269, 8.684, 1.927], [0.068, 9.382, 0.638], [6.637, 0.543, 8.123], [2.55, 8.35, 5.954], [4.72, 6.766, 6.607], [8.095, 7.658, 6.407], [4.003, 4.472, 9.299], [5.108, 2.821, 6.985], [8.035, 5.732, 2.535], [10.626, 8.731, 5.467], [4.112, 7.005, 3.698], [9.256, 9.641, 2.965], [8.35, 10.536, 5.641]], "Sr": [[5.412, 9.667, 4.761], [0.03, 6.025, 7.578], [0.514, 6.78, 2.679], [9.655, 4.033, 0.2], [1.5, 10.193, 3.308], [6.598, 6.862, 9.836], [1.444, 9.805, 8.425], [3.2, 7.312, 0.583], [5.301, 3.309, 1.672], [4.319, 10.453, 11.078], [8.889, 9.677, 8.809], [2.885, 4.237, 5.144], [1.788, 2.453, 8.413], [8.385, 2.525, 4.168], [1.402, 2.978, 2.045], [9.057, 2.523, 7.82]]}}, "run_times": ["melt and quench on the learned potential PET-MAD-S 1.6 (with VASP's single points, to correct its pressure), 6 runs (98 to 103 atoms): 5,401 to 7,709 s each on 4 vCPUs (AMD EPYC).", "r²SCAN+rVV10 relaxation in VASP, 6 runs (98 to 103 atoms): 229 to 1,197 s each on 16 vCPUs (AMD EPYC, Intel Xeon).", "r²SCAN response to a field in VASP, 4 runs (98 to 102 atoms): 790 to 1,811 s each on 16 vCPUs (AMD EPYC, Intel Xeon).", "r²SCAN+rVV10 force constants in VASP, 4 runs (98 to 102 atoms): 509 to 974 s each on 16 vCPUs (AMD EPYC, Intel Xeon).", "r²SCAN+rVV10 elastic constants in VASP, 6 runs (98 to 103 atoms): 538 to 1,644 s each on 16 vCPUs (AMD EPYC, Intel Xeon).", "HSE06 levels in VASP, 4 runs (98 to 102 atoms): 187 to 261 s each on 16 vCPUs (AMD EPYC).", "r²SCAN optical spectrum in VASP, 4 runs (98 to 102 atoms): 465 to 752 s each on 16 vCPUs (AMD EPYC, Intel Xeon)."]}